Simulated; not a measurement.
{"formula": "V0.5Ru0.5O2", "space_group": "Pmma", "property": "random alloy", "of": {"alloy": "V1-xRuxO2", "x": 0.5}, "method": {"name": "r²SCAN+U (U = 1 eV on V) on a special quasirandom cell of 48 atoms, at 0 K and without the entropy of mixing", "program": "The DFT code, and icet 4.0 for the arrangement", "known_error": "We have no test on such alloys, and in our tests on eight alloys of two metals, the mixing energy missed the measured or fitted one by 17 meV per atom on average, and by 48 in Cu–Au."}, "notes": ["r²SCAN+U can choose the wrong magnetic order for an end member, or give one to a crystal that really has none.", "Spin–orbit coupling is left out, though it is strong on Ru, and can change or remove the moments, and with them the order and any gap.", "The distances are means over each shared site's 6 nearest atoms.", "V is spread evenly over 2 kinds of site, though real atoms may prefer one.", "The formation energy is relative to hcp Ru, V's fitted energy and O₂'s fitted energy."], "caution": "Some of these results are doubtful; see the notes after them.", "values": {"mixing_energy_meV_per_atom": 18.9, "interaction_parameter_eV_per_shared_site": 0.227, "formation_energy_eV_per_atom": -1.856, "net_spin_moment_μB_per_atom": 0.16, "mean_sizes_of_spin_moments_in_atomic_spheres_μB": {"Ru": 0.93, "V": 0.87}, "density_g_per_cm3": 5.85, "volume_Å3_per_atom": 10.22, "volume_above_vegards_law_percent": 0.5, "mean_nearest_neighbour_distances_Å": {"V–O": 1.94, "Ru–O": 1.97}}, "structure": {"cell": {"a": 6.353, "b": 3.036, "c": 6.359}, "sites": [[{"V": 0.5, "Ru": 0.5}, "2e", 0.25, 0, 0.2454], [{"V": 0.5, "Ru": 0.5}, "2f", 0.25, 0.5, 0.7461], ["O", "2e", 0.25, 0, 0.5498], ["O", "2e", 0.25, 0, 0.9475], ["O", "4j", 0.051, 0.5, 0.2499]], "relaxed_in": "r²SCAN+U", "starting_structure": "one between the relaxed VO2 and RuO2, both begun in the structure of VO2, which is a calculated one from the Materials Project"}, "ground_state": {"method": "r²SCAN+U", "program": "dft", "energy_above_hull_meV_per_atom": 19}, "notes_on_the_results": {"notes": ["The cell has no gap in r²SCAN+U, so HSE06 wasn't run.", "The mixing energy takes the end members on the cell's own k-points, and would be 18.9 meV per atom with them on their usual meshes. In our tests on small cells of metals, the k-points left errors of up to 4 meV per atom in the mixing energy.", "The cell's spins were started in the ferromagnetic order that was found for VO2, but any on Ru as they lie in RuO2, with its ions' orbitals filled as in the end members. No other start was tried, so a lower state may exist, and a real alloy's spins may be disordered. The mixing energy is taken from each end member's own lowest state, which for RuO2 is ferrimagnetic.", "Of its spins, 4 of the 8 on Ru ended against the net moment, and none had turned over.", "The cell comes out as a metal with its U, which suits insulators: a U favours moments, and an order of charges or orbitals that would open a gap can be missed.", "A U can give moments to a compound with one d electron that really has none, as it does the metal SrVO₃, and VO₂, whose ions really pair. An end member here has similarly small moments, so the alloy's values may share that doubt.", "The structure is the supercell's average, in VO2's symmetry, and the atoms lie up to 0.07 Å from its sites. A learned potential took the relaxation's first steps, and DFT finished it.", "Another structure of this formula, one built by analogy in space group Cmcm, lies 56 meV per atom above the crystal."]}, "run_times": {"this_property": ["r²SCAN+U single point, 25 runs: from 2 s (6 atoms, 300 k-points, light settings) to 67 s (24 atoms, 100 k-points, spin-polarised, light settings) on 4 vCPUs, summing to 8.5 min.", "r²SCAN+U single point, 8 runs (spin-polarised): from 7 s (24 atoms, 80 k-points, light settings) to 69 s (24 atoms, 384 k-points) on 16 vCPUs (AMD EPYC), summing to 3.0 min.", "r²SCAN+U single point (48 atoms, 192 k-points, spin-polarised): 13 min on 32 vCPUs (Intel Xeon).", "r²SCAN+U search for the lowest filling of the orbitals, 2 runs (spin-polarised, light settings): 24 s (24 atoms, 18 k-points) and 33 s (6 atoms, 54 k-points) on 4 vCPUs (AMD EPYC).", "r²SCAN+U relaxation, 3 runs (6 atoms): from 16 s (648 k-points, 6 steps) to 26 s (300 k-points, spin-polarised, 7 steps) on 4 vCPUs (AMD EPYC), summing to 60 s.", "r²SCAN+U relaxation, 4 runs (spin-polarised): from 27 s (12 atoms, 160 k-points, 6 steps) to 11 min (48 atoms, 72 k-points, 4 steps) on 16 vCPUs (AMD EPYC), summing to 16 min.", "r²SCAN+U single point with band energies, 2 runs (12 atoms, 330 k-points, spin-polarised): 15 s (bands at 197 k-points) and 15 s (bands at 34 k-points) on 16 vCPUs (AMD EPYC).", "r²SCAN+U single point with band energies (12 atoms, 330 k-points, bands at 7 k-points, spin-polarised): 56 s on 4 vCPUs (AMD EPYC).", "The learned potential PET-MAD, first guess at the structure, which DFT may not use (24 atoms): 11 s on 4 vCPUs (Intel Xeon).", "r²SCAN single point, 8 runs: from 17 s (24 atoms, 112 k-points, light settings) to 3.5 min (24 atoms, 36 k-points, spin-polarised) on 4 vCPUs (AMD EPYC), summing to 9.2 min.", "r²SCAN single point, 56 runs (spin-polarised): from 14 s to 4.7 min (both of those: 24 atoms, 112 k-points, light settings) on 16 vCPUs, summing to 97 min.", "r²SCAN relaxation, 9 runs (24 atoms): from 17 s (72 k-points, 3 steps) to 2.9 min (144 k-points, spin-polarised, 8 steps) on 16 vCPUs, summing to 12 min.", "r²SCAN single point with band energies (6 atoms, 1,440 k-points, bands at 527 k-points, spin-polarised): 21 s on 16 vCPUs (Intel Xeon).", "The learned potential PET-OMat, relaxations of the shaken end members, with the choice of their supercell (48 atoms): 22 s on 4 vCPUs (Intel Xeon).", "icet and the learned potential PET-OMat, search for a special quasirandom structure, and its relaxation to start DFT from (48 atoms): 21 s on 4 vCPUs (Intel Xeon).", "r²SCAN+U relaxation, unconverged (48 atoms, 72 k-points, spin-polarised, 6 steps): 21 min on 16 vCPUs (AMD EPYC).", "Together these used 48 vCPU-hours.", "Its runs, timed or not, include those on its pure end members."]}}